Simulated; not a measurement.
{"formula": "Y4SiAsTe2", "space_group": "P2/m", "property": "electric field gradients and quadrupole couplings", "method": {"name": "r²SCAN+rVV10", "program": "dft", "known_error": "In our tests on 74 crystals, 83 quadrupole couplings of various elements lay typically 10% from the measured ones, and within 25% four times in five, though small ones can be far off."}, "notes": ["The gradients are for atoms at rest. Vzz is the tensor's principal value of largest size. A coupling is the size of eQVzz/h, for the isotope's tabulated quadrupole moment Q (Stone, IAEA, INDC(NDS)-0833, 2021). A site's number counts its element's sites in the structure's order.", "Spin–orbit coupling is left out, which can move the gradients at and beside Te. In our tests it moved some heavy elements' by next to nothing, and Bi's in Bi₂Se₃ by over half."], "caution": "Some of these results are doubtful; see the notes after them.", "structure": {"cell": {"a": 7.281, "b": 4.203, "c": 7.442, "beta": 108.94}, "sites": [["Y", "2m", 0.2564, 0, 0.7813], ["Y", "2n", 0.236, 0.5, 0.2191], ["Si", "1a", 0, 0, 0], ["As", "1e", 0.5, 0.5, 0], ["Te", "1f", 0, 0.5, 0.5], ["Te", "1g", 0.5, 0, 0.5]], "relaxed_in": "r²SCAN+rVV10", "starting_structure": "a calculated one from the Alexandria database"}, "values": {"sites": {"Y1": {"Vzz_1e21_V_per_m2": -1.88, "asymmetry": 0.2}, "Y2": {"Vzz_1e21_V_per_m2": 1.64, "asymmetry": 0.45}, "Si": {"Vzz_1e21_V_per_m2": 0.33, "asymmetry": 0.15}, "As": {"Vzz_1e21_V_per_m2": 0.92, "asymmetry": 0.79, "Vzz_axis": "at 55° to its shortest bond (to Y)", "isotope": "75As", "quadrupole_coupling_size_MHz": 6.93, "highest_NQR_line_MHz": 3.81}, "Te1": {"Vzz_1e21_V_per_m2": 2.22, "asymmetry": 0.77}, "Te2": {"Vzz_1e21_V_per_m2": 2.55, "asymmetry": 0.18}}}, "ground_state": {"method": "r²SCAN+rVV10", "program": "dft", "energy_above_hull_meV_per_atom": 0, "magnetic_order": "none"}, "notes_on_the_results": {"notes": ["By Löwdin's projections, As's p orbital along the axis of Vzz holds 1.38 electrons, and the two across it 1.36 each on average. These counts move charge from anions to cations, so they compare only between sites with like neighbours, and to about 0.03 electron. In our tests an imbalance of under 0.2 electron followed the gradient poorly.", "At Y1, Y2, Si, Te1 and Te2, a coarser mesh of k-points may change the gradient by up to a quarter, or by 0.04 × 10²¹ V/m² where it is small."]}, "run_times": {"this_property": ["r²SCAN+rVV10 single point with electric field gradients, 2 runs (8 atoms): 20 s (896 k-points) and 27 s (1,760 k-points) on 16 vCPUs (AMD EPYC).", "r²SCAN+rVV10 single point (8 atoms, 384 k-points): 14 s on 16 vCPUs (AMD EPYC).", "Together these used 16 vCPU-minutes."]}}